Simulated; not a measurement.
{"formula": "Ag2SnSe3", "space_group": "Cmc2_1", "property": "band gap under pressure", "method": {"name": "r²SCAN+rVV10, from cells of slightly less and more volume with the shape and atoms relaxed, at 0 K", "program": "dft", "known_error": "In our tests of r²SCAN on nine mostly stiff crystals without moments, the gap's dE/d ln V was on average 1.0 eV from the measured one and its dE/dP 7 meV per GPa, though a soft crystal's error per GPa can be many times that."}, "notes": ["The slopes leave out spin–orbit coupling, which can change them.", "The remaining notes are on the crystal's structure and ground state.", "r²SCAN+rVV10 puts Cu's and Ag's filled d levels too high, so such a compound's gap is typically 0.6 to 1.1 eV too narrow, and can close."], "caution": "Some of these results are doubtful; see the notes after them.", "structure": {"cell": {"a": 12.675, "b": 7.4, "c": 7}, "sites": [["Ag", "8b", 0.1614, 0.1543, 0], ["Sn", "4a", 0, 0.3304, 0.4715], ["Se", "4a", 0, 0.3366, 0.8489], ["Se", "8b", 0.1675, 0.1776, 0.3722]], "relaxed_in": "r²SCAN+rVV10", "starting_structure": "a calculated one from the Open Quantum Materials Database"}, "values": {"gap_slope_with_pressure_meV_per_GPa": 11.4, "gap_slope_with_log_volume_eV": -0.55, "least_direct_gap_slope_with_log_volume_eV": -0.55, "hydrostatic_bulk_modulus_GPa": 48.6}, "ground_state": {"method": "r²SCAN+rVV10", "program": "dft", "energy_above_hull_meV_per_atom": 33, "band_gap_eV": 0.17, "band_gap_with_spin_orbit_eV": 0.12, "magnetic_order": "none"}, "notes_on_the_results": {"notes": ["With 1% less and more volume (steps of 0.01 in ln V), and the shape and atoms relaxed, the pressure changes by +0.49 and −0.48 GPa, which is a bulk modulus of 48.6 GPa. Each 1% of volume changes a by 0.47%, b by 0.29% and c by 0.24%.", "The r²SCAN+rVV10 gap changes by +7 meV when squeezed and by −5 meV when stretched, so dE/d ln V is −0.55 eV and dE/dP is 11.4 meV per GPa.", "The gap stays direct, so the least direct gap has nearly the same slope.", "A slope of under 1 eV in the volume is within the method's error, so even its sign is unsure.", "The remaining notes are on the crystal's structure and ground state.", "Another structure of this formula, one built by analogy in space group Cc, lies 14 meV per atom below the crystal."]}, "run_times": {"this_property": ["r²SCAN+rVV10 relaxation in a fixed cell, 8 runs (12 atoms, 120 k-points): from 12 s (1 step) to 35 s (5 steps) on 16 vCPUs (AMD EPYC), summing to 2.9 min.", "r²SCAN+rVV10 single point with band energies, 3 runs (12 atoms, 72 k-points, bands at 84 k-points): 16 to 18 s each on 16 vCPUs (AMD EPYC), summing to 50 s.", "Together these used 59 vCPU-minutes."]}}